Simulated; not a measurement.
{"formula": "La4AuAsS2", "space_group": "P2/m", "property": "plasma frequency and Fermi velocity", "method": {"name": "r²SCAN+rVV10", "program": "The DFT code and BoltzTraP2 26.3.1", "known_error": "In our tests on 28 metals, its plasma frequencies missed the measured ones by 13% in the median and were mostly too high, most of all in the magnets Fe and FeSn, at 1.7 and 2.6 times the measured."}, "notes": ["BoltzTraP2 interpolated the bands from 708 irreducible k-points. The sums over the Fermi surface are at 300 K, without spin–orbit coupling. The plasma frequency is Drude's, unscreened. All electrons are taken to have one mean free path λ, which isn't calculated. Correlations that make electrons heavier are left out."], "structure": {"cell": {"a": 7.389, "b": 4.242, "c": 7.393, "beta": 108.93}, "sites": [["La", "2m", 0.2527, 0, 0.7419], ["La", "2n", 0.2592, 0.5, 0.2628], ["Au", "1a", 0, 0, 0], ["As", "1e", 0.5, 0.5, 0], ["S", "1f", 0, 0.5, 0.5], ["S", "1g", 0.5, 0, 0.5]], "relaxed_in": "r²SCAN+rVV10", "starting_structure": "a calculated one from the Alexandria database"}, "values": {"plasma_frequency_eV": 2.29, "rms_fermi_velocity_1e5_m_per_s": 2.87, "resistivity_times_mean_free_path_1e-16_ohm_m2": 28.6, "lowest_plasma_frequency_eV": 1.98, "highest_plasma_frequency_eV": 2.6, "resistivity_times_mean_free_path_along_best_axis_1e-16_ohm_m2": 22.0, "resistivity_times_mean_free_path_along_worst_axis_1e-16_ohm_m2": 38.1}, "ground_state": {"method": "r²SCAN+rVV10", "program": "dft", "energy_above_hull_meV_per_atom": 79, "magnetic_order": "none"}, "notes_on_the_results": {"notes": ["The plasma frequency is 2.60 eV normal to the bc plane, 2.26 along c and 1.98 along b, with a root mean square of 2.29. On their own k-mesh, these sums have 0.67 states per eV and atom at the Fermi level.", "The resistivity times λ is 22.0 × 10⁻¹⁶ Ω m² at 7° from the normal to the bc plane, 30.2 at 7° from c and 38.1 along b, with a harmonic mean of 28.6."]}, "run_times": {"this_property": ["r²SCAN+rVV10 single point with band energies, 5 runs (8 atoms, 224 k-points): from 12 s (bands at 100 k-points) to 21 s (bands at 708 k-points) on 16 vCPUs (AMD EPYC), summing to 82 s.", "BoltzTraP2, band interpolation and Boltzmann transport, 3 runs (8 atoms, 4 bands): from 3 s (100 irreducible k-points) to 5 s (708 irreducible k-points) on 4 vCPUs (AMD EPYC), summing to 11 s.", "Together these used 23 vCPU-minutes."]}}